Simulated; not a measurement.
{"formula": "SrAu2GeSe2S2", "space_group": "C2", "property": "dielectric response", "method": {"name": "r²SCAN perturbation theory for the field, and r²SCAN+rVV10 finite displacements for the vibrations, at 0 K", "program": "dft", "known_error": "In our tests against measurements, in r²SCAN, electronic permittivities over 5, in transition metals' compounds, were typically 16% too high (12 crystals), and static ones under 20 in those compounds were 13% off (10, mostly measured at room temperature)."}, "notes": ["In our tests on crystals that have gaps under 1.5 eV and no Pb or Bi, the electronic permittivity was up to 40% off.", "The indices and the reflectance, at normal incidence, hold well below the gap and above the vibrations, and the polarisability is by Clausius and Mossotti's relation. A single permittivity is a mean over directions, and the single index and the reflectance follow from the mean electronic permittivity. The principal indices are listed lowest first, and the birefringence is their spread.", "Tensors have x along a and y in the plane of a and b, and a Born tensor is that of the atom at its site's listed position, with a row for each direction of the field. An element's sites are numbered in the structure's order.", "The listed frequencies are harmonic, at Γ and transverse, with each degenerate set given once. Stability away from Γ wasn't calculated.", "The static permittivity is for a cell that keeps its shape, so it leaves out any part from a piezoelectric strain.", "The values leave out spin–orbit coupling."], "caution": "Some of these results are doubtful; see the notes after them.", "values": {"static_permittivity": 15.2, "electronic_permittivity": 6.76, "ionic_permittivity": 8.49, "refractive_index": 2.6, "principal_refractive_indices": [2.416, 2.59, 2.779], "birefringence": 0.363, "reflectance_below_the_gap": 0.197, "electronic_polarisability_Å3_per_formula_unit": 31.6, "static_permittivity_tensor": [[16.7, 0, 3.9], [0, 8.65, 0], [3.9, 0, 20.4]], "electronic_permittivity_tensor": [[6.96, 0, -0.44], [0, 5.84, 0], [-0.44, 0, 7.47]], "born_charges_e": [{"site": "Sr", "mean": 2.73, "tensor": [[2.61, 0, 0.17], [0, 3.31, 0], [0.22, 0, 2.26]]}, {"site": "Au1", "mean": 0.37, "tensor": [[0.31, 0, 0.11], [0, -0.1, 0], [-0.03, 0, 0.9]]}, {"site": "Au2", "mean": 0.42, "tensor": [[0.81, 0, -0.14], [0, -0.01, 0], [0.03, 0, 0.47]]}, {"site": "Ge", "mean": 2.62, "tensor": [[2.52, 0, -0.87], [0, 2.7, 0], [-0.78, 0, 2.64]]}, {"site": "Se", "mean": -1.4, "tensor": [[-1.76, 0.19, 0.1], [-0.09, -1.32, 0.11], [0.39, -0.2, -1.11]]}, {"site": "S", "mean": -1.67, "tensor": [[-1.36, -0.01, 0.27], [-0.2, -1.63, -0.04], [-0.1, -0.48, -2.02]]}], "infrared_active_frequencies_cm-1": [26, 36, 51, 69, 72, 74, 79, 118, 124, 135, 142, 167, 194, 203, 229, 236, 269, 310, 323, 356, 361], "permittivity_that_each_adds": [4.58, 1.51, 0.04, 0.11, 0.23, 0.11, 0.0, 0.31, 0.08, 0.07, 0.26, 0.14, 0.01, 0.31, 0.09, 0.05, 0.2, 0.04, 0.09, 0.07, 0.19], "other_optical_frequencies_cm-1": [], "highest_polar_longitudinal_frequency_cm-1": 376}, "structure": {"cell": {"a": 10.358, "b": 7.616, "c": 6.485, "beta": 128.1}, "sites": [["Sr", "2a", 0, 0, 0], ["Au", "2b", 0, 0.3077, 0.5], ["Au", "2b", 0, 0.694, 0.5], ["Ge", "2a", 0, 0.5133, 0], ["Se", "4c", 0.1757, 0.3285, 0.9761], ["S", "4c", 0.1581, 0.6838, 0.3571]], "relaxed_in": "r²SCAN+rVV10", "starting_structure": "a calculated one from the Open Quantum Materials Database"}, "ground_state": {"method": "r²SCAN+rVV10", "program": "dft", "energy_above_hull_meV_per_atom": 55, "magnetic_order": "none"}, "notes_on_the_results": {"notes": ["The least direct gap is only 1.09 eV in r²SCAN+rVV10, whose gaps are usually too narrow, so the electronic permittivity and the figures that grow with it may be too large. In our tests r²SCAN's ε∞ was 7% above measurement in GaAs, but 29% in Cu₂O, whose band edge has d states.", "Of the 8.49 that the ions add to the mean permittivity, 4.58 comes from the vibration at 26 cm⁻¹ (kinetic energy 71% Sr and 14% Au) and 1.51 from that at 36 cm⁻¹ (53% Sr, 22% Se and 19% Au). The polar vibrations' mean frequency, weighted by what each adds and taken over inverse squares, is 33 cm⁻¹.", "The lowest optical vibration's kinetic energy is 71% Sr and 14% Au, and the highest one's 68% S and 32% Ge.", "The stiffness against its softest strain is too small, or too uncertain, to tell whether the structure is mechanically stable.", "The remaining notes are on the crystal's structure and ground state.", "At its size, the gap in r²SCAN+rVV10 is typically 20 to 40% too narrow, by our tests, and can be under half the real one."]}, "run_times": {"this_property": ["r²SCAN+rVV10 finite-difference Γ-point phonons with their ground state, 2 runs (8 atoms): 2.2 min (108 k-points) and 9.2 min (500 k-points) on 16 vCPUs (Intel Xeon).", "r²SCAN DFPT permittivity and Born charges with their ground state (8 atoms, 108 k-points, further k-points of its own for the field's response): 46 s on 16 vCPUs (AMD EPYC).", "Together these used 3.3 vCPU-hours."]}}